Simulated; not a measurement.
{"what": "One He atom of 8 eV hits bare W(100), along the normal, as an ion from a plasma would", "aimed_at": "point 3 of an evenly scattered sequence", "series": "Other records change one of the energy, the projectile, the angle, the aim and the surface.", "method": "Born–Oppenheimer dynamics on r²SCAN forces from plane-wave PAW DFT in VASP, at a cutoff of 400 eV, with the PAW files W_sv_GW and He_GW, one k-point off Γ, Gaussian smearing of 0.2 eV and no dipole correction. Our script moved the atoms by velocity Verlet, with a varying time step. The slab was relaxed in r²SCAN, to forces of 0.04 eV/Å, and starts at rest, with no thermal or zero-point motion. The He arrives as a neutral atom with 8 eV far from the surface, and stands for an ion that has been neutralised on its way in. The atoms at the slab's back are on weak springs, with friction and a mass of at least 16 daltons, so that they take up the shock as a deep solid would. Atoms over 3.6 Å to the side of the first contact have a weaker friction, which takes up what would have spread sideways, unless the projectile has touched them or they're off their sites. Spin-polarised states are tried as atoms come loose, but only for H and for those with two or more unpaired electrons when free, and not always for fast ones, which can be taken out from 1 Å beyond a bond's length. If a trial's state is lower, and the atom or group that gains the moment is loose, that gets the difference back as motion, having been pulled back by too high a state. Otherwise the difference is lost. Whatever comes clear of the slab is taken out of the cell, and its energy is corrected for the rest of its way by calculating it and the slab apart. The run ends 60 fs after the last atom had 1 eV or was on its way out, or at a limit of time or steps. It goes on for up to 510 fs after the hardest collision while a halogen, or a projectile heavier than He, is driven in and most of the energy is potential, since it may then rebound. If a bond has changed, an atom other than H is over 2 Å from its place, or the slab has gained or lost an atom, it's then relaxed with its back held, which is a sudden quench.", "surface": "The slab was cut from the bulk crystal, with 7 atomic layers. The lowest 2 are held at the bulk's places. The cell is narrower than the usual one, in which the electrons converged too slowly. That should matter little, since He of this energy hardly moves W. For this impact it was thickened by 1.6 Å of its crystal. The cell is W₆₄, over 80 Å², and 11.1 Å thick. Here only 8 atoms count as its back, and the rest are free. In r²SCAN its top layer relaxed into the c(2×2) zigzag, with its atoms 0.28 Å to either side of their ideal places.", "known_errors": "This is one trajectory, and no yield or mean. The first collision changes smoothly with the aim and the energy, but what leaves and what damage stays can change wholly with a shift of a few tenths of an Å, as a real surface's vibrations would bring. The surface is undamaged, where one under a plasma is soon disordered. The electrons stay in their ground state, so an ion's neutralisation energy and any heating of the electrons are left out. Along the part of its path that lies no more than 1 Å outside the slab, Lindhard and Scharff's formula puts the projectile's loss to them at 0.6 eV (8% of its energy), which is only a rough guide for so slow an atom. The usual cells' sizes and frictions were tested with the learned potential NEP89 and a ZBL repulsion, on 780 impacts of Ar at 25 to 75 eV on 13 surfaces, against cells of about 800 to 1,500 atoms, which for the amorphous ones were wider but no deeper. The projectile's fate was the same in 97%, and the energy that it kept differed by a mean 0.4% of the impact's. Where either cell lost an atom off its top, both lost as many in about 70%. The counts of broken bonds differed by 28% of their mean. In r²SCAN this method passed our check against measured scattering and trapping of noble gases on Pt and W, which doesn't test damage or sputtering. For Xe of 4 to 14 eV on Pt(111), the 89 of 96 trajectories that left at the measured angles lost a mean 47% of their energy, against 53% measured at 800 K (Rettner, Barker and Bethune, Phys. Rev. Lett. 67, 2183 (1991), read off a later replot). Their mean error was 11% of the loss, and 34% of its larger changes, of which 94% had the right sign. That met the mark that we had set beforehand. Of He atoms of 8, 15 and 25 eV on W(100), in a narrower cell of 64 atoms with the c(2×2) reconstruction, 0 of 32, 4 of 32, 9 of 32 weren't reflected, which a thin slab and a short run overstate, against 1%, 6%, 20% measured (van Gorkum and Kornelsen, Radiat. Eff. 52, 25 (1980)). That met the mark that we had set beforehand.", "depths": "Depths count down from the host's top, which is the highest atom of its own elements in the slab at rest, outside any loose molecule, and are negative above that. Bonds are judged by distance.", "first_atoms_near_the_line_of_flight_in_r²SCAN": [{"atom": "W", "depth_Å": 0.0, "off_the_line_by_Å": 1.45, "bonded_to": "9 W", "its_shortest_bond_Å": 2.49, "Bader_charge_e": -0.11}, {"atom": "W", "depth_Å": 1.5, "off_the_line_by_Å": 1.35, "bonded_to": "13 W", "its_shortest_bond_Å": 2.49, "Bader_charge_e": 0.07}, {"atom": "W", "depth_Å": 1.5, "off_the_line_by_Å": 1.82, "bonded_to": "13 W", "its_shortest_bond_Å": 2.49, "Bader_charge_e": 0.07}, {"atom": "W", "depth_Å": 3.1, "off_the_line_by_Å": 1.28, "bonded_to": "14 W", "its_shortest_bond_Å": 2.71, "Bader_charge_e": 0.02}], "outcome_in_r²SCAN": "The He is reflected, and keeps 4.26 eV (53.2% of its energy). Nothing else leaves within 177 fs. No bond is left broken or new.", "the_trajectory_in_r²SCAN": {"fs": 177, "steps": 106, "the_projectile's_greatest_depth_Å": 1.61, "its_closest_approaches_Å": {"W": 1.56}, "what_came_clear": [{"what": "He", "through": "the top", "clear_after_fs": 114, "kinetic_energy_far_away_eV": 4.26, "degrees_from_the_normal": 18, "turned_by_degrees": 162, "cost_of_the_rest_of_its_way_when_taken_out_eV": -0.01}], "greatest_kinetic_energy_of_one_of_the_slab's_atoms_eV": {"W": {"in_the_trajectory": 0.66, "from_a_head-on_collision_of_two_free_atoms": 0.67}}, "where_the_energy_is_at_the_end_eV": {"the_motion_of_all_that_left": 4.26, "the_motion_of_all_that_stayed": 1.41, "potential_energy": 1.85, "taken_up_by_friction": 0.4, "lost_by_the_total's_error": 0.09}, "some_steps": {"columns": ["fs", "the projectile's depth, Å", "its kinetic energy, eV", "its nearest atom, Å", "the slab's kinetic energy, eV", "the potential energy, eV"], "rows": [[0.7, -3.17, 7.96, "W 3.49", 0.0, 0.04], [4.0, -2.52, 7.85, "W 2.91", 0.0, 0.14], [7.3, -1.87, 7.6, "W 2.37", 0.0, 0.4], [10.8, -1.22, 7.0, "W 1.90", 0.0, 1.0], [14.5, -0.58, 5.24, "W 1.58", 0.01, 2.77], [15.3, -0.46, 4.8, "W 1.56", 0.02, 3.2], [18.9, 0.02, 3.64, "W 1.67", 0.06, 4.31], [24.3, 0.53, 2.06, "W 1.65", 0.15, 5.8], [56.8, 1.57, 0.14, "W 1.80", 1.42, 6.43], [87.4, -0.32, 2.7, "W 2.06", 1.04, 4.22], [102.3, -2.17, 4.16, "W 2.67", 0.69, 3.04], [111.4, -3.4, 4.25, "W 3.61", 0.77, 2.81], [152.8, null, null, null, 1.77, 1.62]]}}, "the_hardest_collision": {"about": "The step with the greatest force on the projectile, before anything had left. Its potential energy counts from the slab at rest and the projectile far away, and is a single point in each method on r²SCAN's structures. ", "fs": 15.3, "depth_Å": -0.46, "nearest_atom": "W", "distance_Å": 1.56, "r²SCAN_force_eV_per_Å": 6.7, "the_projectile's_kinetic_energy_eV": 4.8, "potential_energy_eV": {"r²SCAN": 3.2, "r²SCAN+rVV10": 3.15, "PBEsol": 2.93, "RPBE": 3.54}, "the_methods'_spread": "0.61 eV, which is 8% of the impact's energy"}, "starting_structure": {"about": "36 atoms at and beneath the first contact, relaxed in r²SCAN. All places are in Cartesian Å, with x and y from the aim, and z from the host's top. The line of flight crosses x = y = 0 at z = 2.00.", "cell": [[0.0, 8.942, 0.0], [-8.942, -4.471, 0.0], [0.0, 0.0, 25.1]], "atoms": ["W -1.05 -0.99 0.00", "W 1.16 1.80 0.00", "W 1.16 -2.67 0.00", "W 3.42 -0.99 0.00", "W -1.05 3.48 0.00", "W -3.31 1.80 0.00", "W -3.31 -2.67 0.00", "W 3.42 3.48 0.00", "W 1.17 -0.68 -1.50", "W -1.06 1.48 -1.50", "W -1.06 -2.99 -1.50", "W -3.30 -0.67 -1.50", "W 3.41 1.48 -1.50", "W 1.17 3.80 -1.50", "W 3.41 -2.99 -1.50", "W -3.30 3.80 -1.50", "W -1.06 -0.73 -3.10", "W 1.17 1.54 -3.10", "W 1.17 -2.93 -3.10", "W 3.41 -0.73 -3.10", "W -3.30 1.54 -3.10", "W -1.06 3.74 -3.10", "W -3.30 -2.93 -3.10", "W 3.41 3.75 -3.10", "W 1.18 -0.71 -4.66", "W -1.06 1.52 -4.66", "W -1.06 -2.95 -4.66", "W -3.29 -0.71 -4.66", "W 3.42 1.53 -4.66", "W 1.18 3.76 -4.66", "W 3.42 -2.94 -4.66", "W -3.29 3.76 -4.66", "W -1.05 -0.71 -6.27", "W 1.18 1.53 -6.27", "W 1.18 -2.94 -6.27", "W 3.42 -0.71 -6.27"]}, "run_times": ["r²SCAN relaxation in VASP, 3 runs (64 atoms): 2,251 to 3,655 s each on 32 vCPUs (AMD EPYC).", "single points of a free atom or molecule in VASP, in several spin states (r²SCAN) (1 atoms): 33 s on 16 vCPUs (AMD EPYC).", "a leg of a r²SCAN trajectory in VASP (65 atoms): 7,728 s on 32 vCPUs (Intel Xeon).", "single points in VASP (r²SCAN, r²SCAN+rVV10, PBEsol, RPBE), 2 runs (64 to 65 atoms): 810 to 1,292 s each on 32 vCPUs (Intel Xeon).", "single points of a free atom or molecule in VASP, in several spin states (r²SCAN, r²SCAN+rVV10, PBEsol, RPBE) (1 atoms): 79 s on 16 vCPUs (AMD EPYC).", "r²SCAN single point in VASP, with Bader's charges by critic2 (64 atoms): 726 s on 32 vCPUs (Intel Xeon)."]}